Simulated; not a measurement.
{"formula": "Ga2AsP", "space_group": "P-4m2", "property": "surface energy and band edges", "of": {"face": "(1 1 2)", "termination": "Ga2AsP, with Ga2AsP at 1.96 Å beneath it as cut"}, "method": {"name": "r²SCAN on a slab, with HSE06 for the band edges that are marked so", "program": "dft", "known_error": "In our tests on ten faces, ionisation energies were on average 0.4 eV off in HSE06 and 0.8 in r²SCAN, and up to 1.1 and 1.7 too low (MgO), and seven faces' affinities 0.3 and 0.4 eV off on average, and up to 0.9 and 1.2; the surface energy is untested."}, "notes": ["The band edges are the crystal's own, and leave out the face's states in the gap.", "The cut breaks 4.6 Ga–As (2.43 Å) and 4.6 Ga–P (2.38 Å) bonds per nm², for the two new faces together.", "The slab is bare and stoichiometric. A learned potential (PET-OMat) chose its cut and starting positions, from which r²SCAN relaxed it, with its middle held. A reconstruction may have been missed.", "The remaining notes are on the crystal's structure and ground state.", "The gap in r²SCAN is typically 20 to 30% too narrow, by our tests."], "values": {"surface_energy_J_per_m2": 0.8, "ionisation_energy_eV": 5.28, "electron_affinity_eV": 3.73, "ionisation_energy_hse06_eV": 5.48, "electron_affinity_hse06_eV": 3.59, "gap_at_face_eV": 1.21, "empty_surface_states_below_conduction_bottom_eV": 0.33, "tensile_surface_stress_averaged_over_directions_N_per_m": 0.6, "outer_atoms_move_out_from_slab_middle_A": {"Ga": -0.43, "P": 0.15, "As": 0.28}}, "structure": {"cell": {"a": 3.929, "c": 5.559}, "sites": [["Ga", "2g", 0, 0.5, 0.2585], ["As", "1a", 0, 0, 0], ["P", "1c", 0.5, 0.5, 0.5]], "relaxed_in": "r²SCAN", "starting_structure": "an ordered model of a disordered alloy, made by putting other elements into a structure from the Materials Project or the Crystallography Open Database and relaxing it with the learned potential PET-OMat", "slab": {"atoms": 40, "thickness_A": 19.6, "surface_cell": {"a": 5.56, "b": 7.86, "gamma": 90.0}}}, "ground_state": {"method": "r²SCAN", "program": "dft", "energy_above_hull_meV_per_atom": 8, "magnetic_order": "none"}, "run_times": {"this_property": ["The learned potential PET-OMat, first guess at the structure, which DFT may not use (4 atoms): 9 s on 4 vCPUs (Intel Xeon).", "The learned potential PET-OMat, screening and relaxations of candidate slabs, 3 runs (at most 128 atoms): from 26 s (1 face) to 3.2 min (12 faces) on 16 vCPUs, summing to 4.0 min.", "r²SCAN single point, 14 runs: from 7 s (4 atoms, 168 k-points) to 45 s (28 atoms, 12 k-points, cell with vacuum) on 4 vCPUs (AMD EPYC), summing to 5.4 min.", "r²SCAN single point, 2 runs (cell with vacuum): 26 s (40 atoms, 12 k-points) and 38 s (32 atoms, 100 k-points) on 16 vCPUs (AMD EPYC).", "r²SCAN relaxation in a fixed cell, 6 runs (cell with vacuum): from 12 s (16 atoms, 15 k-points, 5 steps) to 29 s (40 atoms, 9 k-points, 5 steps) on 16 vCPUs (AMD EPYC), summing to 1.8 min.", "r²SCAN single point with band energies, 3 runs (cell with vacuum): from 26 s (32 atoms, 16 k-points, bands at 24 k-points) to 49 s (40 atoms, 12 k-points, bands at 22 k-points) on 16 vCPUs, summing to 2.0 min.", "r²SCAN single point with band energies, 2 runs (4 atoms, bands at 1 k-point): 4 s (108 k-points) and 4 s (72 k-points) on 4 vCPUs (AMD EPYC).", "HSE06 single point with band energies (4 atoms, 108 k-points, bands at 1 k-point): 8 s on 16 vCPUs (AMD EPYC).", "HSE06 single point, 3 runs (cell with vacuum): from 1.7 min (16 atoms, 12 k-points) to 6.0 min (28 atoms, 6 k-points) on 16 vCPUs (AMD EPYC), summing to 11 min.", "Together these used 5.7 vCPU-hours.", "These runs were for 3 cuts of its faces together."]}}